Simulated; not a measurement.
{"formula": "Pd7Te3", "space_group": "C2/m", "property": "plasma frequency and Fermi velocity", "method": {"name": "r²SCAN", "program": "The DFT code and BoltzTraP2 26.3.1", "known_error": "In our tests on 28 metals, its plasma frequencies missed the measured ones by 13% in the median and were mostly too high, most of all in the magnets Fe and FeSn, at 1.7 and 2.6 times the measured."}, "notes": ["BoltzTraP2 interpolated the bands from 7774 irreducible k-points. The sums over the Fermi surface are at 300 K, without spin–orbit coupling. The plasma frequency is Drude's, unscreened. All electrons are taken to have one mean free path λ, which isn't calculated. Correlations that make electrons heavier are left out."], "values": {"plasma_frequency_eV": 3.82, "rms_fermi_velocity_1e5_m_per_s": 4.16, "resistivity_times_mean_free_path_1e-16_ohm_m2": 14.7, "lowest_plasma_frequency_eV": 3.05, "highest_plasma_frequency_eV": 4.35, "resistivity_times_mean_free_path_along_best_axis_1e-16_ohm_m2": 11.7, "resistivity_times_mean_free_path_along_worst_axis_1e-16_ohm_m2": 22.0}, "structure": {"cell": {"a": 15.413, "b": 4.371, "c": 5.635, "beta": 109.27}, "sites": [["Pd", "2a", 0, 0, 0], ["Pd", "4i", 0.1862, 0, 0.6481], ["Pd", "4i", 0.3792, 0, 0.7132], ["Pd", "4i", 0.4308, 0, 0.2435], ["Te", "2c", 0, 0, 0.5], ["Te", "4i", 0.1932, 0, 0.1603]], "relaxed_in": "r²SCAN", "starting_structure": "a calculated one from the Alexandria database"}, "ground_state": {"method": "r²SCAN", "program": "dft", "energy_above_hull_meV_per_atom": 102, "magnetic_order": "none"}, "notes_on_the_results": {"notes": ["The plasma frequency is 4.35 eV normal to the ab plane, 3.94 along b and 3.05 along a, with a root mean square of 3.82. On their own k-mesh, these sums have 0.58 states per eV and atom at the Fermi level.", "The resistivity times λ is 11.7 × 10⁻¹⁶ Ω m² at 2° from the normal to the ab plane, 13.8 along b and 22.0 at 2° from a, with a harmonic mean of 14.7."]}, "run_times": {"this_property": ["r²SCAN single point with band energies, 18 runs (10 atoms, 243 k-points): from 12 s (bands at 124 k-points) to 33 s (bands at 972 k-points) on 16 vCPUs (AMD EPYC), summing to 7.7 min.", "BoltzTraP2, band interpolation and Boltzmann transport, 4 runs (10 atoms, 7 bands): from 4 s (124 irreducible k-points) to 47 s (2,684 irreducible k-points) on 4 vCPUs (AMD EPYC), summing to 63 s.", "BoltzTraP2, band interpolation and Boltzmann transport (10 atoms, 7 bands, 7,774 irreducible k-points): 2.8 min on 32 vCPUs (Intel Xeon).", "Together these used 3.6 vCPU-hours."]}}